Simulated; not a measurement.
{"formula": "Na3Ce3CrO8", "space_group": "R-3m", "property": "magnetic ground state among collinear orders", "method": {"name": "r²SCAN+U (U = 1 eV on Ce and 1 eV on Cr)", "program": "dft", "known_error": "On oxides and halides with a U in our tests, it told rightly whether a magnet has a net moment or is an antiferromagnet in 158 of 184, missed measured ordered moments by 0.3 μB on average, and gave an order to 10 of 11 that really have none."}, "notes": ["The moments are spins alone, and a site's is that within a sphere whose radius is about 0.4 of its atom's shortest bond.", "The polarisation is averaged over about 0.1 eV.", "The electrons with a U may settle in several states, and this is the lowest that a search found in this cell. The moment on Ce is the spin alone, without the orbital moment, which opposes the spin and is usually larger."], "caution": "Some of these results are doubtful; see the notes after them.", "structure": {"cell": {"a": 6.869, "c": 16.373}, "sites": [["Na", "9d", 0.5, 0, 0.5], ["Ce", "9e", 0.5, 0, 0], ["Cr", "3a", 0, 0, 0], ["O", "6c", 0, 0, 0.2585], ["O", "18h", 0.1496, 0.8504, 0.0656]], "relaxed_in": "r²SCAN+U (U = 1 eV on Ce and 1 eV on Cr)", "starting_structure": "a calculated one from the Alexandria database"}, "values": {"magnetic_order": "ferromagnetic", "kind_of_order_is_decided_in_this_method": false, "net_moment_μB_per_formula_unit": 5.0, "magnetisation_T": 0.26, "site_moments_μB": {"Ce": 0.64, "Cr": 2.53}, "spin_polarisation_at_fermi_level_percent": 100, "whole_band_gap_of_the_insulating_spin_eV": 4.07, "list_of_orders": [{"order": "parallel spins", "energy_meV_per_magnetic_atom": 0}, {"order": "spins opposed in all of the Cr–Cr pairs at 6.75 Å and none of the Ce–Cr pairs at 3.43 Å", "energy_meV_per_magnetic_atom": 0.0}, {"order": "spins opposed in all of the Cr–Cr pairs at 6.75 Å and all of the Ce–Cr pairs at 3.43 Å", "energy_meV_per_magnetic_atom": 3.2}, {"order": "Ce opposed to Cr (spins opposed in none of the Cr–Cr pairs at 6.75 Å and all of the Ce–Cr pairs at 3.43 Å)", "energy_meV_per_magnetic_atom": 3.3}]}, "ground_state": {"method": "r²SCAN+U", "program": "dft", "energy_above_hull_meV_per_atom": 140}, "notes_on_the_results": {"notes": ["By their coarse meshes of k-points, the list's energies can be several meV off.", "One compound that might be among its lowest competing phases, Ce₁₆O₂₇ (from the Materials Project, space group P1, with 86 atoms in its primitive cell), went uncalculated, so the energy above the hull may be too low.", "The magnetic order is undecided, since the lowest states are too close to rank with confidence. One of them has opposed spins and no net moment, and the values are for another.", "This is the lowest state found from 15 collinear starts. The list's distances and energies, per Ce or Cr atom, are from rougher runs with fewer k-points, on the structure relaxed from parallel spins. With the full k-points, and relaxed only where that promised a gain, the best other state lies within 0.1 meV per Ce or Cr atom of it. The list leaves out further states, from +6.8 up.", "The ground state's Fermi level lies about 0.3 eV above a gap of about 1.1 eV, with 2 electrons between them for every 15 atoms, and less than 0.1 eV below a gap of about 1.3 eV, with 1 hole between them for every 15 atoms. It is a half-metal, with its gap in the minority spin.", "The crystal comes out as a metal with its U, which suits insulators: a U favours moments, and an order of charges or orbitals that would open a gap can be missed."]}}